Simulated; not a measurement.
{"formula": "La2MgNiO6", "space_group": "R-3", "property": "point defect", "of": {"defect": "Er on La's site"}, "method": {"name": "DD-RSH-CAM supercell at one k-point, with the atoms held where r²SCAN left them after a search in PBEsol, and corrected for its size, with the 4f electrons of Er held in the core, as many as Er³⁺ has", "program": "VASP 6.6.1, with our DFT code for the band gap and the permittivities, and pydefect 0.10.1 for the correction", "known_error": "This sort of defect wasn't checked systematically, but donors' levels deeper than 0.1 eV were 0.4 eV from measured ones on average, and anion vacancies' 0.2 eV; any level at which the 4f shell of Er gains or loses an electron is missing, and so is any charge that needs one."}, "notes": ["Charges from +2 to −2 were calculated, in a supercell of 80 atoms whose images lie 10.8 Å apart. There, at one mean-value k-point, away from Γ, VASP relaxed 19 defect structures with PBEsol, and then, with r²SCAN, the best at each charge that the defect held. A relaxation stops, often at its first step in the second functional, once it is predicted to gain under 4 meV more in the first or 8 meV in the second, and that gain is counted. One that runs out of steps may have up to 50 meV left. The size correction (after Kumagai and Oba) uses a static permittivity of 22 to 27 by axis.", "VASP then ran DD-RSH-CAM on four of the defect's structures and on the perfect cell, with the atoms held. Those are the states that were stable in r²SCAN or might become so, and the hybrid hasn't tested any other charge. The valence-band top is the perfect cell's highest level, moved by r²SCAN's step from its k-point to the true top, and the gap of 3.6 eV is DD-RSH-CAM's by our DFT code. DD-RSH-CAM's share of exact exchange falls from 100% at short range to 16% at long range, which is the inverse of the crystal's electronic permittivity, and is half way between at 0.3 Å. Where a band edge is made of d levels whose shell isn't full, DD-RSH-CAM's gap can be far too wide: by 1 to 3 eV in the monoxides from MnO to NiO (Liu et al., 2020, J. Phys.: Condens. Matter 32, 015502). In our tests it is 0.7 eV too wide in TiO₂, whose shell is empty, and in LiCoO₂, whose cobalt has no moment, it is 6.5 eV where HSE06 gives 4.2.", "An electron that might trap itself beside it wasn't sought. Only the nearest neighbours are listed, so longer bonds may be left out. The host's Ni may turn high-spin beside a defect, which wasn't sought, so lower states may have been missed.", "The remaining notes are on the crystal's structure and ground state.", "The gap in r²SCAN is typically 20 to 30% too narrow, by our tests."], "caution": "Some of these results are doubtful; see the notes after them.", "values": {"host_band_gap_eV": 3.57, "stable_charges": null, "transition_levels": [{"charges": "+1/0", "above_valence_band_eV": null, "below_conduction_band_eV": null}]}, "structure": {"cell": {"a": 5.474, "c": 13.174}, "sites": [["La", "6c", 0, 0, 0.2508], ["Mg", "3a", 0, 0, 0], ["Ni", "3b", 0, 0, 0.5], ["O", "18f", 0.0152, 0.4572, 0.2475]], "relaxed_in": "r²SCAN", "starting_structure": "a calculated one from the Materials Project"}, "ground_state": {"method": "r²SCAN", "program": "our DFT code", "energy_above_hull_meV_per_atom": 0, "magnetic_order": "none"}, "notes_on_the_results": {"notes": ["As the Fermi level rises through the gap, the defect's charge seems to go from +1 to 0. (+1/0) isn't settled, and came out 2.41 eV above the valence-band top and 1.16 eV below the conduction-band bottom. No negative state was found to be stable in the gap.", "Counting from the valence-band top, the study from r²SCAN's energies, in HSE06's gap of 2.7 eV, has (+2/0) at 0.28 eV. That puts (+2/0) 2.40 eV below HSE06's conduction-band bottom.", "At a charge of 0, it has 7 O at 2.32 to 2.64 Å, where La had 9 O at 2.46 to 2.74 Å (of which 2 O are now 3.12 to 3.23 Å away), and lies 0.3 Å off the site. At a charge of +1, with one unpaired electron and 51% of the atoms' spin on eight Ni, it has 8 O at 2.24 to 2.58 Å, where La had 9 O at 2.46 to 2.74 Å (of which 2 O are now 2.96 to 3.28 Å away), and lies 0.5 Å off the site, and one O atom has moved 1.3 Å off its site, and two O have formed a bond of 1.51 Å.", "At a charge of +1, DD-RSH-CAM leaves a force of 2.0 eV/Å, net of any in the perfect cell, on an atom, so that state might gain up to some tenths of an eV by relaxing.", "At a charge of +1 the host's own atoms have taken moments in the hybrid, which the runs without spin lack. That can make it far too stable, so these levels and energies can't be trusted. The 4f electrons of Er are held in the core, so any band edge, level or trapping that they would bring is left out."]}, "run_times": {"this_property": ["Our DFT code, r²SCAN DFPT permittivity and Born charges with their ground state (10 atoms, 5×5×5 k-mesh, further k-points of its own for the field's response): 18 s on 16 vCPUs (Intel Xeon).", "Our DFT code, RPA@r²SCAN dielectric matrix at one q-point with its ground state (10 atoms, 4 k-points, 1,023 empty bands, 150 eV screening cutoff): 9 s on 16 vCPUs (Intel Xeon).", "Our DFT code, DD-RSH-CAM single point (10 atoms, 98 k-points): 41 s on 16 vCPUs (Intel Xeon).", "Our DFT code, DD-RSH-CAM's screened stand-in single point with band energies (10 atoms, 98 k-points, bands at 1 k-point): 59 s on 16 vCPUs (Intel Xeon).", "Our DFT code, r²SCAN single point (10 atoms, 98 k-points): 15 s on 4 vCPUs (Intel Xeon).", "Our DFT code, HSE06 single point with band energies (10 atoms, 98 k-points, bands at 1 k-point): 42 s on 16 vCPUs (Intel Xeon).", "Our DFT code, r²SCAN single point with band energies (10 atoms, 162 k-points, bands at 4 k-points): 8 s on 4 vCPUs (Intel Xeon).", "Our DFT code, r²SCAN DFPT Γ-point phonons, permittivity and Born charges with their ground state (10 atoms, 5×5×5 k-mesh, further k-points of its own for the field's response): 14 s on 16 vCPUs (AMD EPYC).", "pydefect, finite-size charge corrections, 38 runs: 1 to 8 s each on 4 vCPUs, summing to 1.9 min.", "Its runs, timed or not, include those on the perfect crystal, and the semilocal search for the defect's structures."]}}